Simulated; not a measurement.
{"film": "Ir", "face": "Ir(100)", "precursor": "Ir(MeCp)(chd)", "co_reactants": ["O2"], "abbreviations": {"MeCpH": "1-methylcyclopentadiene, C6H8", "MeCp": "methylcyclopentadienyl, C6H7", "chd": "1,3-cyclohexadiene, C6H8", "C6H6": "benzene, C6H6"}, "about": "A calculated cycle of thermal atomic layer deposition (ALD), in growth on one face of the film itself, so it says nothing of nucleation on another material. Its values are calculated, and use a measurement only where they say so. The precursor and the process may never have been tried, and volatility wasn't calculated. * marks an adsorbed species, (g) a gas and (s) a solid. Formulas show which atoms are joined, and no multiple bonds.", "caveat": "In rev-vdW-DF2's tests of this slab with Cl, CO and an adatom, a finer k-mesh than the energies' moved an energy of adsorption by up to 0.009 eV (0.5%), a wider cell (where the site was the same) by 0.02 eV (0.9%), and more held layers by 0.06 eV (3.3%), where the percentages are of those energies' mean size. This face is as it was cut. A real clean Ir(100) takes on a denser, nearly hexagonal top layer, which many adsorbates undo, and which wasn't calculated.", "series": ["Thermal ALD on Ir(100) with O2, in which the metal's precursor changes", "Thermal ALD on Ir(100) from Ir(MeCp)(chd), in which the co-reactant changes", "Thermal ALD from Ir(MeCp)(chd) and O2, in which the film or its face changes"], "conditions": "Ir(MeCp)(chd) at 10 Pa for 2 s, then O2 at 100 Pa for 10 s, each followed by 5 s in vacuum.", "method": {"slab": "The slab was cut from the crystal at rev-vdW-DF2's lattice (a = 3.859 Å), and is 7.7 Å thick, with its lowest 60% of atoms held. In rev-vdW-DF2 its surface energy is 22% above that of the lowest face that was tried, (111).", "dft": "Plane-wave PAW DFT in our DFT code. Each adsorbed fragment and each step was calculated alone on a slab about 11 to 14 Å wide. Learned potentials proposed poses and paths, and rev-vdW-DF2 gave the structures and the adsorbates' harmonic vibrations. r²SCAN+rVV10, optB88-vdW and RPBE are single points on those. optB88-vdW is close kin to rev-vdW-DF2, so their agreement shows little. RPBE has no dispersion, and can leave a molecule unbound on those structures, which acts as a false barrier to its landing, so its kinetics means little for bulky precursors.", "network": "The steps were listed by rule: the loss of each ligand, the scissions of small fragments, chosen transfers of H and of ligands, and the ways to volatile products. A step outside that list may be faster. A metal complex or silane that any of our cycles doses is taken only in the pose in which it lands, even where a step makes it on the face. Some have a form that is lower by 0.2 to about 2 eV, so such a step can be far too slow. A larger ligand breaks down only by the one or two routes that a rough search with the learned potential PET-MAD found easiest, and takes H in one order. That choice matters: for one Ru precursor, adding other cycles' carbon fragments cut the growth 7 to 600 times, and the precursor's own deposition thousands of times.", "rates": "Harmonic transition-state theory, on the adsorbates' own modes less a saddle's lowest, with those under 50 cm⁻¹ raised to that, and ideal gases with their full entropy. There's no tunnelling, and equivalent paths count once. Diffusion and a molecule's landing in its adsorbed state are assumed to have no barrier. An atom joins or leaves a solid, with no barrier, as a bare adatom. On a flat face a lone one usually lies well above the solid, so the last ligand may leave more easily at a real step or island. A metal atom can also do so with one of the face's O, as at a kink, and in a further run with one halogen. Either can give etching, which may or may not be real. Where DFT's layers of a compound film's own elements, or of Al or Zn, gather into islands, atoms also pass straight between those and the solids, which can speed etching as well as growth, though a step's values are a lone adatom's. Other atoms first have to leave theirs.", "simulation": "Our own mean-field rate equations, with 15 sites a nm² and nothing fitted to measurements, ran from the clean face for up to 100 cycles. Residues can go on building up for thousands, so even a growth that isn't marked as still changing may later fall, or stop. By-products never return, one with a metal, Si or B but no C or H leaves no faster than its vapour pressure in that functional allows (where it isn't also a reactant, and the calculated solids and 100 Pa of O2 can make it up; RPBE's is often many powers of ten above the others', and can give false etching), and the face keeps its structure. In a cycle, residues stay on top and block the face, and a solid that their chemical potentials favour is only noted. The precursor was also run by itself, on the steps that all its cycles on this face share, and once more with its metal's carbides, nitrides, oxides and phosphides free to grow and one atomic layer of the film within reach. Any carbon of its own can also become graphite, with no barrier, in a third such run, and in no other. In those three its own O, and its N except on a nitride, are crowded as its other fragments are. No other solid has a surface of its own, so the model can miss the growth of an oxide that ends a real window. The cycles ended sooner only where they repeated exactly, or were very slow to integrate. Any others are marked as still changing if their deposit varied by over 5% plus 0.005 atoms a nm² in the last 30, unless they swing. A swing's mean can depend on the time steps. Bare foreign adatoms that are under 1e-20 a site name no solid, unless the face also holds islands of them, or bare carbon chains.", "crowding": "A fragment's binding weakens as in DFT's layers of it, or of one with the same two or more atoms other than H, and steeply beyond the densest, which a small cell can make too sharp for a large ligand. Any other, and NH3, is raised by the layer's spreading pressure times its van der Waals footprint, and if it's volatile by at most its binding. Any attraction in DFT's layers is left out, unless single atoms gather into islands. A gas with a calculated vapour pressure counts as volatile above 1e-4 Pa, a sharp switch that can itself start or stop the growth. Only this cycle's own layers lend their curves, so another cycle on this face may crowd the same fragment differently. A molecule that may lie on top of the layer takes almost no room, so one that evaporates slowly can pile up past a layer. A metal complex's saddle is raised as its reactants are, and any other by the mean of its two sides. There are no hydrogen bonds between unlike species, so NH3 and H2O are hindered too much. In 5678 of our rev-vdW-DF2 calculations of a fragment or a saddle in a layer of another, made after this rule was chosen, the mean rise was 0.52 eV, and 0.80 eV by this rule, whose mean error was 0.50 eV (77% of the rises' mean size). 40% of those layers were of O, CO, Cl or F, and 75% on pure metals. A full layer can jam, since a step's products need their whole size in it, which can give a false lack of growth. Growth can be very sensitive to those sizes: making one residue 7% smaller cut one cycle's a hundredfold, and giving fragments that differ only in H their own sizes, in place of one, moved some onsets by over 200 K, in several functionals alike. The model also assumes that H crowds only H, that bare metal atoms crowd only each other, that a co-reactant's own O, N, halogen, Si, B, Al or Zn species crowd only each other (but for O beside a halide or oxide precursor), and that all the rest crowd each other. In DFT's layers those groups do crowd each other. The assumption stands in for a real layer's defects and for reactions on top of it, so the groups' amounts can add up to more than a real face holds. One further run has a single group. Where a layer was calculated in two cells, and its lone fragment binds more strongly in the wider one than in the narrower, that gain is left out, as is any smaller repulsion."}, "checks_against_measurements": ["This model missed our pass mark against published processes (70% of each outcome right, and temperatures within 50 K, better than guessing their median and 75% in order). So did an earlier version, whose cases guided its changes. It ran at its own doses, on flat faces, and is fitted to no case, but wasn't built blind to any. Growth counted, self-limited or not, at any temperature that the paper tried, unless one foreign solid stayed favoured. The figures are rev-vdW-DF2's. Its new cases are too few for a pass. Of 6 processes that grew the metal, it grew it in 3, but all of those are just old cases with one more dose. In 6 that grew an oxide or a nitride, it grew no metal, but nothing else either. For 7 precursors, its temperatures of decomposition were a mean 219 K from the published ones (42% of the absolute temperature; +162 K with its sign), or 120 K (23%; +40 K) if their carbon can become graphite, against 85 K for guessing their median. Many of the published ones are only upper bounds, and one is disputed. On the old cases, which are no test of the changes, it grew the metal in 19 of the 24 that did (RPBE in 4, and rev-vdW-DF2 in 2 if every adsorbate crowds every other), and wrongly in 3 of the 11 that didn't. It was off by 78 K (16%; +58 K) in 18 lowest reported temperatures of growth, against 47 K for guessing, and by 267 K (50%; +255 K) in 8 of decomposition, or 126 K (24%; +37 K) with graphite, against 86 K. Temperatures outside 50 to 650 °C count as those ends, and without graphite 9 of the 15 precursors didn't decompose below 650 °C. Most of the processes that grew the metal burn the ligands of Ru, Rh or Ir, and none confirms the model's growth from a chloride, or of a silicide or an aluminide.", "The model also missed our pass mark on published processes for Co, Cu, Ni, Pt, W and four nitrides, with no silicide or aluminide among them. They were listed beforehand, but the model was then changed after runs on closely related cycles, and a few weren't calculated. In rev-vdW-DF2 it grew the metal in 13 of 15 that did (7 if every adsorbate crowds every other, and 4 in RPBE), though two of those were only a Cu precursor's own decomposition. The count stayed at 13 until more of nitrogen's steps were added, which made it 14, but that came after these results had been seen, so the gain is no test. It grew the metal in just 2 of 12 more that had been set aside as poorer tests. It grew a conducting nitride in 2 of 10 that did, and only from 450 °C. Of 28 that gave an oxide, another nitride or nothing, it wrongly grew the conductor in 11 (4 with that crowding), and nothing in 14. With O₂ or O₃ as the only co-reactant, all 12 processes of Co, Cu, Ni and W really gave oxides, but it gave the metal in 7. It was off by a mean 122 K (23% of the absolute temperature; +89 K with its sign) in 11 lowest reported temperatures of growth, most of all on the nitrides, against 79 K for guessing their median. In 11 temperatures of decomposition, many only bounds and none on Cu or Ni, it was off by 264 K (51%; +264 K), or 135 K (26%; +84 K) with graphite, against 66 K. Those figures count as 650 °C the 2 that didn't grow below that, and the 7 that didn't decompose (1 with graphite).", "Against the tabulated enthalpies of 26 whole reactions of 12 precursors (halides, carbonyls and RuO₄), for each molecule of precursor, the mean absolute error was 1.57 eV (47% of the mean size) in rev-vdW-DF2, 1.59 (47%) in r²SCAN+rVV10, 1.94 (57%) in optB88-vdW and 1.76 (52%) in RPBE. Every one was too far uphill in every method, so the methods' spread doesn't show this error. VASP repeated three of them in all but RPBE, and was a further 0.05 to 0.36 eV uphill (2% to 13% of the error). In rev-vdW-DF2, 93 differences between them of over 0.3 eV (5.1 on average) were 15% off, and 95% had the right sign. So rev-vdW-DF2 missed our pass mark (0.5 eV and 15%). For 3 that burn two precursors' ligands, the mean absolute error was 5.53 eV (8.9% of the mean size) in rev-vdW-DF2, 4.46 (7.1%) in r²SCAN+rVV10, 5.67 (9.1%) in optB88-vdW and 4.88 (7.8%) in RPBE. So rev-vdW-DF2 missed our pass mark (the same).", "Against 15 barriers of small molecules on Ru, Rh, Ir and NiAl, derived from measurements (three are those of functionals that match molecular beams, one of them RPBE), the mean absolute error was 0.41 eV (46% of the mean size) in rev-vdW-DF2, 0.50 (55%) in r²SCAN+rVV10, 0.35 (39%) in optB88-vdW and 0.16 (18%) in RPBE. On average rev-vdW-DF2 put the 7 from the gas 0.56 eV (77%) too low, the 5 splittings on the surface 0.29 eV (31%) too low and the 3 recombinations 0.28 eV (22%) too high. In rev-vdW-DF2, 29 differences between them of over 0.2 eV (0.87 on average) were 58% off, and 86% had the right sign. So rev-vdW-DF2 missed our pass mark (0.2 eV and 25%, with differences under 50% off and 85% right in sign). RPBE met it. Trends between faces are barely tested. No measured case had a halogen, a precursor or a large ligand, or was on Mo or a silicide.", "Against 9 binding energies of H, O and small molecules on Ru, Rh and Ir, derived from measurements, the mean absolute error was 0.33 eV (29% of the mean size) in rev-vdW-DF2, 0.49 (43%) in r²SCAN+rVV10, 0.33 (29%) in optB88-vdW and 0.29 (25%) in RPBE. In rev-vdW-DF2, all of them were too strong. RPBE's error is mostly that of NH₃ and two alkanes, which it binds too weakly or not at all. In rev-vdW-DF2, 7 differences between them of over 0.2 eV (0.61 on average) were 25% off, and 100% had the right sign. So rev-vdW-DF2 missed our pass mark (0.2 eV and 25%, with differences under 50% off and 85% right in sign). Trends between faces are barely tested. No measured case had a halogen, a precursor or a large ligand, or was on Mo or a compound."], "this_network": {"fragments": 140, "steps": {"with a saddle": 229, "with no saddle on their lowest proposed path": 1, "with an estimated top": 4, "dropped, since a fragment of theirs falls apart by itself": 1, "left out for want of a value": 2}, "layers": 13, "left_out": ["Ir(MeCp)(chd)* → Ir(MeCp)* + chd*", "C2H5* → CH3* + CH2*"]}, "how_steps_are_given": "Each functional's list is the reaction energy and the barrier (electronic, in eV), and log10 of the rate constant per second at 200, 300 and 400 °C. All are for the bare face, and count from reactants that lie apart, so crowding changes them. A rate is the constant times each reactant's coverage, and a landing's is for one site at its dose's pressure. The bonds and the prefactor are rev-vdW-DF2's, and the prefactor goes with the electronic barrier at 300 °C. The lists of fastest steps rank only scissions, chosen transfers and desorption, and not additions or most other reverse steps, which may be faster.", "cycle": {"simulation": "rev-vdW-DF2's at 300 °C", "outcome": "self-limited growth", "its last cycle's balance for each Ir atom, to two figures, without traces but with side reactions, which an endless supply of gas can make huge": "Ir(MeCp)(chd)(g) + 7.5 O2(g) → Ir(s) + 0.98 C6H6(g) + 5.9 CO2(g) + 0.14 CO(g) + 1.4 H2(g) + 3.1 H2O(g)", "route": "One closed route along that cycle's net flows, for one unit of Ir. Others run beside it, so its net reaction needn't be the balance.", "net": {"reaction": "Ir(MeCp)(chd)(g) + 33/4 O2(g) → Ir(s) + C6H6(g) + 6 CO2(g) + 9/2 H2O(g)", "electronic energy, and free energy at 200, 300 and 400 °C with each gas at 1 bar, in eV": {"rev-vdW-DF2": [-35.33, -36.57, -36.86, -37.16], "r²SCAN+rVV10": [-34.97, -36.2, -36.5, -36.8], "optB88-vdW": [-35.43, -36.66, -36.96, -37.26], "RPBE": [-34.86, -36.1, -36.4, -36.69]}, "agreement": "The functionals agree on the sign at 300 °C, where they differ by up to 0.56 eV, or 2% of its mean size.", "by_other_methods": {"about": "Enthalpy at 298 K, partly from measurement. The gases and the solid's free atoms are in each method, in Gaussians, with rev-vdW-DF2's vibrations. The atoms condense by their elements' measured enthalpies of sublimation (CRC Handbook, 2000), and a compound forms from its elements in rev-vdW-DF2. It has no spin–orbit coupling, whose lowering of a heavy atom would put deposition further downhill. No rate or simulation uses it. Against the tabulated enthalpies of 12 reductions of gaseous halides and oxides by H₂, the mean absolute error was 0.46 eV (20% of the mean size) in ωB97M-V, 0.55 (23%) in ωB97M(2) and 0.35 (15%) in CCSD(T). So ωB97M-V missed our pass mark (0.5 eV and 15%). On the 26 reactions by which the slabs' methods were checked, the mean absolute error was 0.72 eV (21% of the mean size) in ωB97M-V, 0.85 (25%) in ωB97M(2) and 0.32 (9.4%) in CCSD(T). On the 3 that burn ligands, the mean absolute error was 1.68 eV (2.7% of the mean size) in ωB97M-V, 1.68 (2.7%) in ωB97M(2) and 0.32 (2.1%) in CCSD(T) (on the 1 that gave a value). No scored case had Rh or Ir.", "enthalpy_at_25_°C_eV": {"CCSD(T)": -36.79, "ωB97M-V": -36.37, "ωB97M(2)": -35.7}}}, "doses": [{"dose": "Ir(MeCp)(chd)", "sum": "Ir(MeCp)(chd)(g) + 15/4 O* → Ir(s) + C6H6(g) + 3/2 CCHCC* + 15/4 H2O(g)", "steps": [{"step": "Ir(MeCp)(chd)(g) → Ir(MeCp)(chd)*", "rev-vdW-DF2": [-4.62, 0.0, 3.6, 3.6, 3.6], "r²SCAN+rVV10": [-5.21, 0.0, 3.6, 3.6, 3.6], "optB88-vdW": [-4.53, 0.0, 3.6, 3.6, 3.6], "RPBE": [-1.92, 0.0, 3.6, 3.6, 3.6]}, {"step": "Ir(MeCp)(chd)* → Ir(cyclo[CH2CHCHCHCHCH])(MeCp)* + H*", "note": "Its top is the highest of several saddles.", "rev-vdW-DF2": [-1.23, 0.22, 11.9, 12.0, 12.0], "r²SCAN+rVV10": [-1.51, 0.04, 13.0, 13.1, 13.1], "optB88-vdW": [-1.07, 0.42, 9.8, 10.2, 10.5], "RPBE": [-0.51, 0.82, 5.6, 6.7, 7.5], "bonds_at_the_saddle": "C–H 1.34 Å", "log10_prefactor": 13.9}, {"step": "Ir(cyclo[CH2CHCHCHCHCH])(MeCp)* → Ir(MeCp)* + cyclo[CH2CHCHCHCHCH]*", "rev-vdW-DF2": [-0.87, 0.41, 8.2, 9.0, 9.6], "r²SCAN+rVV10": [-0.87, 0.44, 7.9, 8.7, 9.3], "optB88-vdW": [-1.0, 0.37, 8.6, 9.3, 9.8], "RPBE": [-1.75, 0.37, 8.6, 9.3, 9.8], "bonds_at_the_saddle": "Ir–C 3.31 Å", "log10_prefactor": 12.6}, {"step": "Ir(MeCp)* → Ir(cyclo[C(CH2)CHCHCHCH])* + H*", "rev-vdW-DF2": [-0.53, 0.58, 6.7, 7.5, 8.0], "r²SCAN+rVV10": [-0.66, 0.55, 7.0, 7.7, 8.2], "optB88-vdW": [-0.38, 0.75, 4.9, 6.0, 6.8], "RPBE": [0.29, 1.29, -0.9, 1.2, 2.7], "bonds_at_the_saddle": "C–H 1.41 Å", "log10_prefactor": 12.6}, {"step": "Ir(cyclo[C(CH2)CHCHCHCH])* → Ir* + cyclo[C(CH2)CHCHCHCH]*", "rev-vdW-DF2": [0.02, 1.48, -2.6, 0.2, 2.2], "r²SCAN+rVV10": [0.04, 1.49, -2.7, 0.1, 2.1], "optB88-vdW": [-0.03, 1.45, -2.2, 0.5, 2.4], "RPBE": [0.0, 1.56, -3.5, -0.5, 1.5], "bonds_at_the_saddle": "Ir–C 2.76 Å", "log10_prefactor": 13.2}, {"step": "cyclo[CH2CHCHCHCHCH]* → C6H6* + H*", "rev-vdW-DF2": [-0.67, 0.59, 7.9, 8.9, 9.6], "r²SCAN+rVV10": [-0.79, 0.56, 8.3, 9.2, 9.8], "optB88-vdW": [-0.61, 0.67, 7.1, 8.2, 9.0], "RPBE": [-0.57, 0.66, 7.2, 8.3, 9.0], "bonds_at_the_saddle": "C–H 1.33 Å", "log10_prefactor": 14.1}, {"step": "cyclo[C(CH2)CHCHCHCH]* → cyclo[C(CH)CHCHCHCH]* + H*", "rev-vdW-DF2": [0.1, 0.78, 6.2, 7.4, 8.2], "r²SCAN+rVV10": [0.04, 0.77, 6.3, 7.4, 8.3], "optB88-vdW": [0.23, 0.91, 4.8, 6.2, 7.2], "RPBE": [0.24, 0.91, 4.8, 6.2, 7.2], "bonds_at_the_saddle": "C–H 1.53 Å", "log10_prefactor": 14.2}, {"step": "C6H6* → C6H6(g)", "rev-vdW-DF2": [3.11, 3.11, -15.5, -9.8, -5.8], "r²SCAN+rVV10": [3.58, 3.58, -20.5, -13.9, -9.3], "optB88-vdW": [2.9, 2.9, -13.3, -8.0, -4.3], "RPBE": [1.42, 1.42, 2.5, 5.0, 6.8], "log10_prefactor": 17.5}, {"step": "cyclo[C(CH)CHCHCHCH]* → CHCHCHCHCCH*", "rev-vdW-DF2": [-0.37, 0.8, 5.0, 6.4, 7.4], "r²SCAN+rVV10": [-0.49, 0.8, 5.0, 6.5, 7.5], "optB88-vdW": [-0.37, 0.82, 4.7, 6.2, 7.3], "RPBE": [-0.37, 0.81, 4.9, 6.3, 7.4], "bonds_at_the_saddle": "C–C 1.97 Å", "log10_prefactor": 13.5}, {"step": "CHCHCHCHCCH* → CHCHCCHCCH* + H*", "rev-vdW-DF2": [-0.09, 0.67, 7.7, 8.7, 9.4], "r²SCAN+rVV10": [-0.19, 0.64, 8.1, 9.0, 9.7], "optB88-vdW": [-0.01, 0.78, 6.6, 7.8, 8.7], "RPBE": [-0.01, 0.75, 6.9, 8.0, 8.8], "bonds_at_the_saddle": "C–H 1.39 Å", "log10_prefactor": 14.6}, {"step": "CHCHCCHCCH* → CHCHCCHCC* + H*", "rev-vdW-DF2": [0.18, 0.94, 4.5, 6.1, 7.2], "r²SCAN+rVV10": [0.07, 0.92, 4.7, 6.2, 7.3], "optB88-vdW": [0.25, 1.0, 3.9, 5.5, 6.7], "RPBE": [0.23, 0.98, 4.1, 5.7, 6.9], "bonds_at_the_saddle": "C–H 1.48 Å", "log10_prefactor": 14.3}, {"step": "CHCHCCHCC* → CCHCC* + C2H2*", "rev-vdW-DF2": [0.06, 1.3, -0.1, 2.2, 3.9], "r²SCAN+rVV10": [0.03, 1.33, -0.4, 2.0, 3.6], "optB88-vdW": [0.06, 1.31, -0.2, 2.1, 3.8], "RPBE": [0.02, 1.31, -0.2, 2.1, 3.8], "bonds_at_the_saddle": "C–C 2.07 Å", "log10_prefactor": 13.6}, {"step": "C2H2* → CHC* + H*", "rev-vdW-DF2": [0.21, 0.94, 4.5, 6.1, 7.2], "r²SCAN+rVV10": [0.11, 0.92, 4.7, 6.2, 7.3], "optB88-vdW": [0.27, 1.0, 3.9, 5.6, 6.8], "RPBE": [0.26, 0.98, 4.1, 5.7, 6.9], "bonds_at_the_saddle": "C–H 1.47 Å", "log10_prefactor": 14.3}, {"step": "2 CHC* → CHCCHC*", "times": "1/2", "rev-vdW-DF2": [0.23, 1.59, -4.1, -1.1, 1.0], "r²SCAN+rVV10": [0.32, 1.7, -5.3, -2.1, 0.1], "optB88-vdW": [0.22, 1.63, -4.5, -1.5, 0.7], "RPBE": [0.25, 1.61, -4.2, -1.2, 0.9], "bonds_at_the_saddle": "C–C 1.84 Å", "log10_prefactor": 12.9}, {"step": "CHCCHC* → CCHCC* + H*", "times": "1/2", "rev-vdW-DF2": [0.35, 1.05, 3.3, 5.0, 6.3], "r²SCAN+rVV10": [0.25, 1.02, 3.5, 5.3, 6.5], "optB88-vdW": [0.39, 1.09, 2.9, 4.7, 6.0], "RPBE": [0.42, 1.11, 2.6, 4.5, 5.8], "bonds_at_the_saddle": "C–H 1.51 Å", "log10_prefactor": 14.2}, {"step": "Ir* → Ir(s)", "reaction_energy_eV": {"rev-vdW-DF2": -0.85, "r²SCAN+rVV10": -0.91, "optB88-vdW": -0.74, "RPBE": -0.7}}, {"step": "H* + O* → OH*", "times": "15/2", "rev-vdW-DF2": [-0.02, 0.82, 5.0, 6.5, 7.5], "r²SCAN+rVV10": [-0.02, 0.93, 3.8, 5.5, 6.7], "optB88-vdW": [-0.04, 0.86, 4.6, 6.1, 7.2], "RPBE": [-0.07, 0.84, 4.8, 6.2, 7.3], "bonds_at_the_saddle": "O–H 1.40 Å", "log10_prefactor": 13.6}, {"step": "2 OH* → H2O* + O*", "times": "15/4", "rev-vdW-DF2": [0.47, 0.47, 9.8, 10.8, 11.4], "r²SCAN+rVV10": [0.59, 0.59, 8.5, 9.7, 10.6], "optB88-vdW": [0.47, 0.47, 9.8, 10.8, 11.3], "RPBE": [0.35, 0.35, 10.9, 11.2, 11.5], "bonds_at_the_saddle": "O–H 1.22 Å, H–O 1.22 Å", "log10_prefactor": 14.9}, {"step": "H2O* → H2O(g)", "times": "15/4", "rev-vdW-DF2": [0.56, 0.56, 9.5, 10.3, 10.9], "r²SCAN+rVV10": [0.72, 0.72, 7.8, 9.0, 9.7], "optB88-vdW": [0.56, 0.56, 9.5, 10.3, 10.9], "RPBE": [0.14, 0.14, 13.0, 13.1, 13.1], "log10_prefactor": 15.3}]}, {"dose": "O2", "sum": "3/2 CCHCC* + 33/4 O2(g) → 6 CO2(g) + 3/4 H2O(g) + 15/4 O*", "steps": [{"step": "O2(g) → O2*", "times": "33/4", "rev-vdW-DF2": [-2.0, 0.0, 5.2, 5.1, 5.1], "r²SCAN+rVV10": [-1.94, 0.0, 5.2, 5.1, 5.1], "optB88-vdW": [-2.02, 0.0, 5.2, 5.1, 5.1], "RPBE": [-1.32, 0.0, 5.2, 5.1, 5.1]}, {"step": "O2* → 2 O*, with no saddle by assumption", "times": "33/4", "note": "Many starts of O2* fell apart as they relaxed on the learned potential PET-MAD, so the simulation lets it split and rejoin with no saddle, beside any path that has one. DFT didn't test that.", "reaction_energy_eV": {"rev-vdW-DF2": -2.23, "r²SCAN+rVV10": -2.42, "optB88-vdW": -2.26, "RPBE": -2.06}}, {"step": "CCHCC* + O* → CCCHCO*", "times": "3/2", "rev-vdW-DF2": [-0.25, 0.94, 2.8, 4.5, 5.7], "r²SCAN+rVV10": [-0.16, 1.01, 2.0, 3.8, 5.2], "optB88-vdW": [-0.28, 0.94, 2.7, 4.5, 5.7], "RPBE": [-0.51, 0.97, 2.4, 4.2, 5.5], "bonds_at_the_saddle": "C–O 2.01 Å", "log10_prefactor": 12.8}, {"step": "CCCHCO* → CHCC* + CO*", "times": "3/2", "rev-vdW-DF2": [-0.34, 0.83, 5.3, 6.8, 7.8], "r²SCAN+rVV10": [-0.45, 0.85, 5.1, 6.6, 7.7], "optB88-vdW": [-0.39, 0.8, 5.6, 7.0, 8.0], "RPBE": [-0.43, 0.82, 5.4, 6.9, 7.9], "bonds_at_the_saddle": "C–C 2.09 Å", "log10_prefactor": 14.1}, {"step": "CHCC* + O* → CCCHO*", "times": "3/2", "rev-vdW-DF2": [-0.39, 0.49, 7.5, 8.3, 9.0], "r²SCAN+rVV10": [-0.4, 0.56, 6.7, 7.7, 8.4], "optB88-vdW": [-0.33, 0.5, 7.3, 8.2, 8.9], "RPBE": [-0.37, 0.53, 7.0, 8.0, 8.7], "bonds_at_the_saddle": "C–O 2.09 Å", "log10_prefactor": 12.6}, {"step": "CCCHO* + O* → CCCH(O)O*", "times": "3/2", "rev-vdW-DF2": [0.79, 0.95, 2.7, 4.4, 5.7], "r²SCAN+rVV10": [0.78, 1.08, 1.4, 3.4, 4.8], "optB88-vdW": [0.78, 0.93, 3.0, 4.7, 5.9], "RPBE": [0.85, 0.91, 2.9, 4.6, 5.8], "bonds_at_the_saddle": "C–O 1.96 Å", "log10_prefactor": 12.8}, {"step": "CCCH(O)O* → HCOO* + C2*", "times": "3/2", "rev-vdW-DF2": [-0.76, 0.31, 10.7, 11.3, 11.7], "r²SCAN+rVV10": [-0.69, 0.41, 9.7, 10.4, 10.9], "optB88-vdW": [-0.87, 0.32, 10.6, 11.2, 11.6], "RPBE": [-1.1, 0.12, 12.8, 13.0, 13.1], "bonds_at_the_saddle": "C–C 1.90 Å", "log10_prefactor": 14.0}, {"step": "HCOO* → CO2* + H*", "times": "3/2", "rev-vdW-DF2": [0.07, 0.82, 4.9, 6.1, 7.1], "r²SCAN+rVV10": [-0.09, 0.73, 5.8, 7.0, 7.8], "optB88-vdW": [0.2, 0.94, 3.6, 5.1, 6.2], "RPBE": [0.33, 1.07, 2.3, 4.0, 5.2], "bonds_at_the_saddle": "C–H 1.28 Å", "log10_prefactor": 13.4}, {"step": "CO2* → CO2(g)", "times": "6", "rev-vdW-DF2": [0.3, 0.3, 13.0, 13.1, 13.1], "r²SCAN+rVV10": [0.59, 0.59, 10.5, 11.6, 12.3], "optB88-vdW": [0.24, 0.24, 13.0, 13.1, 13.1], "RPBE": [-0.64, 0.0, 13.0, 13.1, 13.1], "log10_prefactor": 15.7}, {"step": "C2* + O* → CCO*", "times": "3/2", "rev-vdW-DF2": [-0.97, 1.53, -3.1, -0.3, 1.7], "r²SCAN+rVV10": [-0.92, 1.62, -4.1, -1.1, 1.0], "optB88-vdW": [-0.93, 1.59, -3.7, -0.8, 1.3], "RPBE": [-1.27, 1.52, -3.0, -0.2, 1.8], "bonds_at_the_saddle": "C–O 1.86 Å", "log10_prefactor": 13.2}, {"step": "CCO* → CO* + C*", "times": "3/2", "rev-vdW-DF2": [-0.96, 0.61, 6.7, 7.8, 8.5], "r²SCAN+rVV10": [-1.12, 0.61, 6.7, 7.8, 8.5], "optB88-vdW": [-0.95, 0.65, 6.3, 7.4, 8.2], "RPBE": [-1.0, 0.6, 6.8, 7.8, 8.5], "bonds_at_the_saddle": "C–C 1.79 Å", "log10_prefactor": 13.1}, {"step": "C* + O* → CO*", "times": "3/2", "rev-vdW-DF2": [-0.7, 1.42, -2.4, 0.2, 2.1], "r²SCAN+rVV10": [-0.64, 1.54, -3.7, -0.9, 1.2], "optB88-vdW": [-0.81, 1.34, -1.6, 0.9, 2.7], "RPBE": [-1.04, 1.44, -2.6, 0.1, 2.0], "bonds_at_the_saddle": "C–O 2.00 Å", "log10_prefactor": 12.7}, {"step": "CO* + O* → CO2*", "times": "9/2", "rev-vdW-DF2": [0.86, 0.95, 2.3, 4.0, 5.2], "r²SCAN+rVV10": [0.84, 1.04, 1.4, 3.3, 4.6], "optB88-vdW": [0.95, 1.0, 1.4, 3.2, 4.5], "RPBE": [1.14, 1.14, -0.6, 1.6, 3.1], "bonds_at_the_saddle": "C–O 1.71 Å", "log10_prefactor": 12.4}, {"step": "H* + O* → OH*", "times": "3/2", "values": "as above"}, {"step": "2 OH* → H2O* + O*", "times": "3/4", "values": "as above"}, {"step": "H2O* → H2O(g)", "times": "3/4", "values": "as above"}]}]}, "competing_reactions": {"fastest_steps_of_each_reactant_and_ligand": {"Ir(MeCp)(chd)*": [{"step": "Ir(MeCp)(chd)* → Ir(cyclo[CH2CHCHCHCHCH])(MeCp)* + H*", "values": "as above"}, {"step": "Ir(MeCp)(chd)* + O* → Ir(cyclo[CH2CHCHCHCHCH])(MeCp)* + OH*", "note": "Its top is the highest of several saddles.", "rev-vdW-DF2": [-1.25, 0.64, 7.4, 8.3, 8.9], "r²SCAN+rVV10": [-1.53, 0.57, 8.2, 8.9, 9.4], "optB88-vdW": [-1.11, 0.74, 6.4, 7.4, 8.2], "RPBE": [-0.58, 1.13, 2.3, 4.0, 5.3], "bonds_at_the_saddle": "C–H 1.34 Å, H–O 1.28 Å", "log10_prefactor": 13.9}, {"step": "Ir(MeCp)(chd)* → Ir(chd)* + (MeCp)*", "rev-vdW-DF2": [-1.13, 0.67, 6.4, 7.7, 8.5], "r²SCAN+rVV10": [-1.21, 0.65, 6.6, 7.8, 8.7], "optB88-vdW": [-1.16, 0.59, 7.3, 8.4, 9.2], "RPBE": [-1.43, 0.43, 8.9, 9.7, 10.3], "bonds_at_the_saddle": "Ir–C 3.27 Å", "log10_prefactor": 13.5}, {"step": "Ir(MeCp)(chd)* → Ir(MeCp)(chd)(g)", "rev-vdW-DF2": [4.62, 4.62, -29.2, -20.7, -14.7], "r²SCAN+rVV10": [5.21, 5.21, -35.6, -26.0, -19.2], "optB88-vdW": [4.53, 4.53, -28.2, -19.9, -14.1], "RPBE": [1.92, 1.92, -0.5, 3.0, 5.4], "log10_prefactor": 19.9}], "O2*": [{"step": "O2* → 2 O*", "rev-vdW-DF2": [-2.23, 0.08, 12.4, 12.5, 12.6], "r²SCAN+rVV10": [-2.42, 0.14, 11.7, 11.9, 12.1], "optB88-vdW": [-2.26, 0.06, 12.6, 12.7, 12.8], "RPBE": [-2.06, 0.08, 12.3, 12.5, 12.6], "bonds_at_the_saddle": "O–O 1.61 Å", "log10_prefactor": 13.2}, {"step": "O2* → O2(g)", "rev-vdW-DF2": [2.0, 2.0, -4.0, -0.4, 2.1], "r²SCAN+rVV10": [1.94, 1.94, -3.5, 0.0, 2.5], "optB88-vdW": [2.02, 2.02, -4.3, -0.6, 1.9], "RPBE": [1.32, 1.32, 3.2, 5.5, 7.1], "log10_prefactor": 17.1}], "(MeCp)*": [{"step": "(MeCp)* → cyclo[C(CH2)CHCHCHCH]* + H*", "rev-vdW-DF2": [-0.45, 0.55, 7.6, 8.5, 9.1], "r²SCAN+rVV10": [-0.57, 0.52, 8.0, 8.8, 9.3], "optB88-vdW": [-0.39, 0.62, 6.8, 7.8, 8.5], "RPBE": [-0.3, 0.67, 6.3, 7.4, 8.2], "bonds_at_the_saddle": "C–H 1.31 Å", "log10_prefactor": 13.3}, {"step": "(MeCp)* + O* → cyclo[C(CH2)CHCHCHCH]* + OH*", "rev-vdW-DF2": [-0.47, 0.67, 6.1, 7.1, 7.9], "r²SCAN+rVV10": [-0.59, 0.71, 5.7, 6.8, 7.6], "optB88-vdW": [-0.43, 0.68, 6.0, 7.0, 7.8], "RPBE": [-0.37, 0.72, 5.6, 6.8, 7.5], "bonds_at_the_saddle": "C–H 1.35 Å, H–O 1.20 Å", "log10_prefactor": 13.1}], "chd*": [{"step": "chd* → cyclo[CH2CHCHCHCHCH]* + H*", "rev-vdW-DF2": [-0.93, 0.12, 12.5, 12.6, 12.6], "r²SCAN+rVV10": [-1.1, 0.04, 13.0, 13.1, 13.1], "optB88-vdW": [-0.86, 0.19, 11.8, 12.0, 12.1], "RPBE": [-0.76, 0.24, 11.3, 11.6, 11.8], "bonds_at_the_saddle": "C–H 1.39 Å", "log10_prefactor": 13.7}, {"step": "chd* → chd(g)", "rev-vdW-DF2": [2.98, 2.98, -13.1, -7.6, -3.8], "r²SCAN+rVV10": [3.4, 3.4, -17.4, -11.2, -6.8], "optB88-vdW": [2.84, 2.84, -11.6, -6.3, -2.7], "RPBE": [1.36, 1.36, 4.2, 6.7, 8.4], "log10_prefactor": 18.7}]}, "the_precursor_alone": {"about": "One dose and purge of the precursor on the clean face at 400 °C, in rev-vdW-DF2's simulation.", "gases_given_off_less_taken_up_per_nm2": {"H2(g)": 11, "Ir(MeCp)(chd)(g)": -2.8, "C6H6(g)": 2.7, "cyclo[C(CH2)CHCHCHCH](g)": 0.07}, "left_on_each_nm2": {"CCHCC*": 3.9, "CCCHCHCC*": 0.22}, "one_of_its_routes": "Ir(MeCp)(chd)(g) → Ir(s) + C6H6(g) + 3/2 CCHCC* + 15/4 H2(g)", "steps": [{"step": "Ir(MeCp)(chd)(g) → Ir(MeCp)(chd)*", "values": "as above"}, {"step": "Ir(MeCp)(chd)* → Ir(cyclo[CH2CHCHCHCHCH])(MeCp)* + H*", "values": "as above"}, {"step": "Ir(cyclo[CH2CHCHCHCHCH])(MeCp)* → Ir(MeCp)* + cyclo[CH2CHCHCHCHCH]*", "values": "as above"}, {"step": "Ir(MeCp)* → Ir(cyclo[C(CH2)CHCHCHCH])* + H*", "values": "as above"}, {"step": "Ir(cyclo[C(CH2)CHCHCHCH])* → Ir* + cyclo[C(CH2)CHCHCHCH]*", "values": "as above"}, {"step": "cyclo[CH2CHCHCHCHCH]* → C6H6* + H*", "values": "as above"}, {"step": "cyclo[C(CH2)CHCHCHCH]* → cyclo[C(CH)CHCHCHCH]* + H*", "values": "as above"}, {"step": "C6H6* → C6H6(g)", "values": "as above"}, {"step": "cyclo[C(CH)CHCHCHCH]* → CHCHCHCHCCH*", "values": "as above"}, {"step": "CHCHCHCHCCH* → CHCHCCHCCH* + H*", "values": "as above"}, {"step": "CHCHCCHCCH* → CHCHCCHCC* + H*", "values": "as above"}, {"step": "CHCHCCHCC* → CCHCC* + C2H2*", "values": "as above"}, {"step": "C2H2* → CHC* + H*", "values": "as above"}, {"step": "CHC* → C2* + H*", "times": "1/2", "rev-vdW-DF2": [0.73, 1.34, 0.0, 2.3, 3.9], "r²SCAN+rVV10": [0.7, 1.37, -0.4, 2.0, 3.7], "optB88-vdW": [0.73, 1.35, -0.1, 2.2, 3.9], "RPBE": [0.8, 1.4, -0.7, 1.7, 3.4], "bonds_at_the_saddle": "C–H 1.58 Å", "log10_prefactor": 14.1}, {"step": "CHC* + C2* → CCHCC*", "times": "1/2", "rev-vdW-DF2": [-0.15, 1.32, -1.1, 1.3, 3.0], "r²SCAN+rVV10": [-0.13, 1.36, -1.7, 0.9, 2.7], "optB88-vdW": [-0.12, 1.32, -1.2, 1.3, 3.0], "RPBE": [-0.13, 1.35, -1.6, 1.0, 2.8], "bonds_at_the_saddle": "C–C 2.11 Å", "log10_prefactor": 12.9}, {"step": "2 H* → H2*, with no saddle by assumption", "times": "15/4", "note": "Many starts of H2* fell apart as they relaxed on the learned potential PET-MAD, so the simulation lets it split and rejoin with no saddle, beside any path that has one. DFT didn't test that.", "reaction_energy_eV": {"rev-vdW-DF2": 1.24, "r²SCAN+rVV10": 1.51, "optB88-vdW": 1.13, "RPBE": 1.04}}, {"step": "H2* → H2(g)", "times": "15/4", "rev-vdW-DF2": [0.05, 0.05, 11.7, 11.6, 11.6], "r²SCAN+rVV10": [0.07, 0.07, 11.5, 11.5, 11.4], "optB88-vdW": [0.06, 0.06, 11.5, 11.5, 11.5], "RPBE": [-0.03, 0.0, 12.6, 12.3, 12.2], "log10_prefactor": 12.1}, {"step": "Ir* → Ir(s)", "values": "as above"}]}, "by_thermodynamics": {"about": "Each reactant's most favourable overall reaction by itself or with the film, whatever its rate, among the calculated solids and this network's gases, by rev-vdW-DF2's free energy at 300 °C.", "Ir(MeCp)(chd)": {"reaction": "Ir(MeCp)(chd)(g) → Ir(s) + 33/4 C(s) + 15/4 CH4(g)", "electronic energy, and free energy at 200, 300 and 400 °C with each gas at 1 bar, in eV": {"rev-vdW-DF2": [-5.45, -7.22, -7.55, -7.87], "r²SCAN+rVV10": [-5.63, -7.41, -7.73, -8.05], "optB88-vdW": [-5.64, -7.41, -7.74, -8.06], "RPBE": [-4.45, -6.23, -6.56, -6.87]}, "agreement": "The functionals agree on the sign at 300 °C, where they differ by up to 1.18 eV, or 16% of its mean size."}, "O2": {"reaction": "Ir(s) + O2(g) → IrO2(s)", "electronic energy, and free energy at 200, 300 and 400 °C with each gas at 1 bar, in eV": {"rev-vdW-DF2": [-2.81, -1.81, -1.61, -1.41], "r²SCAN+rVV10": [-2.98, -1.98, -1.78, -1.58], "optB88-vdW": [-3.06, -2.06, -1.87, -1.67], "RPBE": [-1.8, -0.8, -0.61, -0.41]}, "agreement": "The functionals agree on the sign at 300 °C, where they differ by up to 1.26 eV, or 86% of its mean size."}}, "decomposition_in_the_gas": {"method": "Single points in Gaussian bases in our DFT code, on PBE0-D3(BJ) structures, for the single steps that a search with the learned potential OrbMol-v2 found likeliest. Saddles have transition-state theory's rates, and bonds that break without one a ceiling, from rejoining at every collision. The rates are for 10 Pa of the vapour in 100 Pa of N2, and are forward ones alone, so less is lost where the products rejoin. Surfaces, chains and routes of several steps aren't counted, and can be far faster. Against 5 measured rates of silanes' and aluminium alkyls' eliminations at high pressure, the rates were off by a mean factor of 18.1 in ωB97M-V, 19.8 in PBE0-D3(BJ) and 86.0 in r²SCAN-D4. As free-energy barriers, in ωB97M-V, 8 differences between them of over 0.2 eV (0.68 on average) were 29% off, and 100% had the right sign. So ωB97M-V missed our pass mark (tenfold, with differences under 50% off and 85% right in sign). No transition metal's rate was checked, nor the slowing at low pressure. These rates aren't in the simulation.", "Ir(MeCp)(chd)": {"fastest_at_400_°C": "Ir(MeCp)(chd) → IrH(chd) + cyclo[C(CH2)CHCHCHCH]", "doubts": ["A cyclic diene can pass its hydrogens to the metal and on to another ligand, or lose them as H2, in several steps, which the total lacks."], "log10 of a ceiling on the calculated channels' forward rate per second at 200, 300 and 400 °C": {"ωB97M-V": [-22.2, -14.9, -9.7], "PBE0-D3(BJ)": [-22.1, -14.8, -9.7], "r²SCAN-D4": [-19.7, -12.8, -7.9], "ωB97M(2)": [-24.3, -16.7, -11.3], "CCSD(T)": [-21.0, -13.8, -8.8]}}, "O2": {"fastest_at_400_°C": "O2 → 2 O", "log10 of a ceiling on the calculated channels' forward rate per second at 200, 300 and 400 °C": {"ωB97M-V": [-48.3, -38.7, -32.0], "PBE0-D3(BJ)": [-49.1, -39.4, -32.5], "r²SCAN-D4": [-51.4, -41.2, -34.1], "ωB97M(2)": [-47.9, -38.4, -31.7], "CCSD(T)": [-45.8, -36.6, -30.2]}}}}, "simulated_growth": {"about": "Simulated every 25 °C. Growth is the metal's atoms a nm² in the last cycle, and counts from 0.15. It's unlimited, as in chemical vapour deposition, if it's over 30 or if a dose of the precursor by itself still deposits over a quarter as much after 200 to 1,900 s of it, on the shared steps, which lack any traps or routes that this cycle's add. That deposit may then still be changing, by tenfold or more. What one reactant deposits otherwise is named at about that share, and etching is a net loss of the metal. Such rates assume an endless supply of gas. Self-limited growth needn't be saturated, since the cycle may clear the residues that stop a reactant by itself. A window is where growth is self-limited, the metal's share of the deposit is within 9 at.% of the film's, the precursor doesn't go on depositing with its residues, and no foreign solid is named. One is named only if it's favoured at the end of every dose (in unlimited growth, of the precursor's), among the elements and the incomplete set of compounds, nearly all binary, that were calculated. The face also has to hold over one atom a nm² of each of its foreign elements, even if only in whole ligands, so a solid may be favoured within a window too. Of several, the one that gains most for each of its atoms is named, though another may be more stable. Where the cycles swing, and no solid passes that test in all of them, one that passes it in over half of them is named. All four functionals put every checked deposition from a halide, a carbonyl or RuO4 too far uphill, by about half of its enthalpy's mean size, so a lack of growth, or etching, may be false even where they agree.", "doubt": "Its outcome depends on steps whose tops weren't found. As the precursor lands, a ligand already lets go of much of its hold on the metal, so its binding includes that, and its first barriers aren't those of the whole molecule. Whether a search finds such a form is partly chance, and can make similar precursors' binding differ by over 2 eV. The precursor's carbon has no sink in the model's main runs, so any that stays shuts the face, and limits the growth by assumption. A lack of deposition by the precursor alone, or a window's upper end, is therefore no sign that it's stable. In the other limit, if its carbon can also become graphite with no barrier, which may be too easy, the precursor alone first goes on depositing at 325 °C in rev-vdW-DF2. Only bare C atoms and chains become graphite, so any other fragments can jam the face, and delay that by over 100 K. IrO2 or IrO3 leaves as fast as its vapour pressure in the model allows at 325 to 650 °C in rev-vdW-DF2; 500 to 650 °C in r²SCAN+rVV10; 350 to 650 °C in optB88-vdW. That rate is an upper bound, and the pressure can be several powers of ten off, so any etching, onset or end of growth there is unsure. At 175 °C in rev-vdW-DF2 the cycles don't settle, but swing, and their mean is given. Such swings need the model's uniform layer, and may not be real. Up to 400 °C the film is etched as IrO3 in only some functionals (400 °C in rev-vdW-DF2; 50 to 400 °C in RPBE), so that may be their error. At 50 °C that gas's vapour pressure is about 1e-21 Pa in rev-vdW-DF2, 1e-30 Pa in r²SCAN+rVV10, 1e-22 Pa in optB88-vdW and 1e2 Pa in RPBE. Whether rev-vdW-DF2 has a window rests on which adsorbates are assumed to crowd each other.", "rev-vdW-DF2": {"outcomes": {"50 to 125 °C": "no growth of Ir, with solid IrO2 favoured", "150 °C": "no growth of Ir, with solid C favoured", "175 °C": "self-limited growth", "200 °C": "self-limited growth, with solid IrO2 favoured", "225 to 375 °C": "self-limited growth", "400 to 650 °C": "etching"}, "°C": [100, 150, 200, 250, 300, 350, 400], "Ir in a cycle": [0, 0.026, 0.25, 2.8, 3.2, 2.7, -3.9], "Ir from the precursor alone, with no sink for its carbon": [0, 0, 0.018, 0, 0, 0, 0], "Ir from the precursor alone, if its residues can form solids, and its carbon graphite, with no barrier": [0, 0, 0.028, 0, 0.027, 4.4, 5.9], "still_changing_in_the_last_cycle": "200 °C", "where_the_layer_swings_from_cycle_to_cycle_so_that_the_last_ones'_mean_is_given": "175 °C", "C left in broken ligands by its first dose": [4.0, 4.1, 7.0, 14, 17, 17, 17], "at_150_°C_where_the_cycles_give_no_growth": {"left_on_each_nm2": {"O*": 13, "CHCHCCHCC*": 3.0, "CHCHO*": 0.49, "CCO*": 0.2}, "most_limiting_step": "CHCHCCHCC* → CCHCC* + C2H2*, in the dose and purge of O2. Its barrier on the bare face is 1.30 eV. Made ten times faster both ways, it raises the growth a few cycles later from 0.026 to 0.088, the most of 52 tried that pile up no residue. Over the last 20 of 200 more cycles the mean growth is 0.15 with that haste, and 0.023 without."}}, "r²SCAN+rVV10": {"outcomes": {"50 to 150 °C": "no growth of Ir, with solid IrO2 favoured", "175 to 200 °C": "self-limited growth", "225 °C": "self-limited growth, with solid IrO2 favoured", "250 to 550 °C": "self-limited growth", "575 °C": "no growth of Ir", "600 to 650 °C": "etching"}, "°C": [100, 150, 200, 250, 300, 350, 400], "Ir in a cycle": [0, 0, 2.8, 2.6, 3.3, 3.1, 2.9], "Ir from the precursor alone, with no sink for its carbon": [0, 0, 0.017, 0, 0, 0, 0], "Ir from the precursor alone, if its residues can form solids, and its carbon graphite, with no barrier": [0, 0, 0.021, 0, 0, 4.1, 4.6], "where_the_layer_swings_from_cycle_to_cycle_so_that_the_last_ones'_mean_is_given": "200 °C", "C left in broken ligands by its first dose": [7.3, 5.0, 4.5, 9.2, 17, 17, 17], "at_150_°C_where_the_cycles_give_no_growth": {"left_on_each_nm2": {"O*": 13, "CHCHCCHCC*": 2.6, "CHCHO*": 1.1, "CCO*": 0.2}, "most_limiting_step": "CHCHCCHCC* → CCHCC* + C2H2*, in the dose and purge of O2. Its barrier on the bare face is 1.33 eV. Made ten times faster both ways, it raises the growth a few cycles later from 0.0012 to 0.011, the most of 48 tried that pile up no residue. Over the last 20 of 200 more cycles the mean growth is 0.016 with that haste, and 0.0014 without."}}, "optB88-vdW": {"outcomes": {"50 to 125 °C": "no growth of Ir, with solid IrO2 favoured", "150 °C": "self-limited growth, with solid IrO2 favoured", "175 to 400 °C": "self-limited growth", "425 to 650 °C": "etching"}, "°C": [100, 150, 200, 250, 300, 350, 400], "Ir in a cycle": [0, 0.19, 3.5, 4.3, 6.0, 5.0, 2.7], "Ir from the precursor alone, with no sink for its carbon": [0, 0, 0.018, 0, 0, 0, 0], "Ir from the precursor alone, if its residues can form solids, and its carbon graphite, with no barrier": [0, 0, 0.026, 0.028, 7.0, 6.9, 12], "still_changing_in_the_last_cycle": "100 °C", "earlier_cycles_that_did_grow_where_the_last_doesn't,_if_ten_or_more": {"100 °C": 23, "125 °C": 17}, "C left in broken ligands by its first dose": [0.49, 1.3, 2.1, 15, 17, 17, 17], "at_125_°C_where_the_cycles_give_no_growth": {"left_on_each_nm2": {"O*": 13, "CHCHCCHCC*": 2.3, "CHCHO*": 1.7, "CCO*": 0.068}, "most_limiting_step": "cyclo[C(CO)CHCHCHCH]* → cyclo[C(CO)CHCHCHCH](g), in the dose and purge of Ir(MeCp)(chd). Its barrier on the bare face is 3.90 eV. Made ten times faster both ways, it raises the growth a few cycles later from 0.042 to 0.069, the most of 16 tried that pile up no residue. Over the last 20 of 200 more cycles the mean growth is 0.068 with that haste, and 0.041 without."}}, "RPBE": {"outcomes": {"50 to 75 °C": "etching, with solid C favoured", "100 to 650 °C": "etching"}, "°C": [100, 150, 200, 250, 300, 350, 400], "Ir in a cycle": [-20000, -13000000, -12000000, -10000000, -8800000, -7600000, -6500000], "Ir from the precursor alone, with no sink for its carbon": [0, 0, 0.014, 0.011, 0, 0, 0], "Ir from the precursor alone, if its residues can form solids, and its carbon graphite, with no barrier": [0, 0, 0.021, 0.091, 2.8, 10, 84], "C left in broken ligands by its first dose": [8.3, 8.3, 8.2, 7.9, 9.0, 9.5, 8.4]}, "rev-vdW-DF2, if every adsorbate crowds every other": {"50 to 100 °C": "no growth of Ir, with solid IrO2 favoured", "125 to 150 °C": "no growth of Ir, with solid C favoured", "175 to 200 °C": "no growth of Ir, with solid IrO2 favoured", "225 to 375 °C": "self-limited growth, with solid C favoured", "400 to 650 °C": "etching"}}, "one_simulated_cycle": {"about": "Cycle 3 of rev-vdW-DF2's simulation at 300 °C, on each nm². Only the largest amounts are given.", "doses": [{"dose": "Ir(MeCp)(chd)", "gases_given_off_less_taken_up": {"H2O(g)": 7.6, "H2(g)": 4.6, "Ir(MeCp)(chd)(g)": -3.2, "C6H6(g)": 3.1, "CO2(g)": 2.7, "CO(g)": 0.38, "cyclo[C(CH2)CHCHCHCH](g)": 0.024}, "left_after_its_purge": {"CCHCC*": 2.9, "CCHCHC*": 0.65, "CHCC*": 0.5, "C*": 0.097, "CCCHCHCC*": 0.086, "CHCCCH*": 0.081}}, {"dose": "O2", "gases_given_off_less_taken_up": {"O2(g)": -24, "CO2(g)": 16, "H2O(g)": 2.5, "CO(g)": 0.089, "CHCCCH(g)": 0.081, "IrO3(g)": 0.015}, "left_after_its_purge": {"O*": 13}}]}, "simulated_window_up_to_400_°C": {"rev-vdW-DF2": "175 and 225 to 375 °C", "r²SCAN+rVV10": "175 to 200 and 250 to 400 °C", "optB88-vdW": "175 to 400 °C", "RPBE": "none", "agreement": "The functionals disagree on whether there is one.", "rev-vdW-DF2, if every adsorbate crowds every other": "none", "rev-vdW-DF2, if the steps whose tops weren't found have no barrier": "150 to 175 and 225 to 375 °C", "what the precursor's own deposition leaves of each window if its carbon can also become graphite with no barrier": {"rev-vdW-DF2": "175 and 225 to 300 °C", "r²SCAN+rVV10": "175 to 200 and 250 to 300 °C", "optB88-vdW": "175 to 275 °C"}, "caveat": "Within rev-vdW-DF2's window, a long dose of the precursor by itself favours solid C. It might go on decomposing on that solid, which the model can't show, so a real window may end far lower.", "solids_within_a_cycle": "At 300 °C rev-vdW-DF2 favours solid C after Ir(MeCp)(chd), by 0.81 eV an atom; and IrO2 after O2, by 0.42 eV an atom. The model keeps such atoms on top, for another dose to remove, so a real film may be less pure, or that solid.", "self-limited growth, without the window's other conditions": {"rev-vdW-DF2": "175 to 375 °C", "r²SCAN+rVV10": "175 to 400 °C", "optB88-vdW": "150 to 400 °C", "RPBE": "none"}}}